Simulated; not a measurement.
{"series": "HfCp2Cl* → HfCp2* + Cl* (Cp is cyclopentadienyl, C5H5), on the clean faces of conductors", "what_changes": "the face", "about": "These values are gathered from the members' own records, and the series may have further members that aren't given here. A pair of members is compared in the methods that have both. The methods disagree on it if two put it in opposite orders, each by more than any stated margin, and it's otherwise too close to tell if one is within that margin. Signs are counted likewise. A percentage is null where the mean size is within the margin. Agreement between methods doesn't show that they're right.", "quantities": [{"quantity": "the reaction's energy, in eV", "methods_and_checks": ["Plane-wave PAW DFT. rev-vdW-DF2 made the structures and vibrations, from starts that learned potentials proposed, and r²SCAN+rVV10, optB88-vdW and RPBE are single points on those structures. optB88-vdW is close kin to rev-vdW-DF2, so their agreement shows little, and RPBE has no dispersion, so it binds large fragments too weakly. A star marks what is adsorbed. Each fragment is alone in its cell on a clean face, where a film that grows is crowded and rough. Energies are electronic, with no zero-point energy unless they say so. Against 9 binding energies of H, O and small molecules on Ru, Rh and Ir, derived from measurements, the mean absolute error was 0.33 eV (29% of the mean size) in rev-vdW-DF2, 0.49 (43%) in r²SCAN+rVV10, 0.33 (29%) in optB88-vdW and 0.29 (25%) in RPBE. In rev-vdW-DF2, all of them were too strong. RPBE's error is mostly that of NH₃ and two alkanes, which it binds too weakly or not at all. In rev-vdW-DF2, 7 differences between them of over 0.2 eV (0.61 on average) were 25% off, and 100% had the right sign. So rev-vdW-DF2 missed our pass mark (0.2 eV and 25%, with differences under 50% off and 85% right in sign). Trends between faces are barely tested. No measured case had a halogen, a precursor or a large ligand, or was on Mo or a compound. In all 26 whole reactions that were checked against tabulated enthalpies (of metal halides, carbonyls and RuO₄), all four methods put the way from the gaseous precursor to the film too far uphill, by a mean 1.6 to 1.9 eV a molecule (47% to 57% of the mean size). Their spread doesn't show this error, and how it's shared among the steps is unknown."], "members": [{"member": "HfN(100)", "rev-vdW-DF2": 0.11, "r²SCAN+rVV10": 0.07, "optB88-vdW": 0.1, "RPBE": -0.35}, {"member": "HfSi(210)", "rev-vdW-DF2": 0.74, "r²SCAN+rVV10": 0.81, "optB88-vdW": 0.74, "RPBE": 0.47}], "agreement": {"margin": 0.05, "all methods but RPBE": {"on_each_member's_sign": {"agree": 2, "disagree": 0}, "on_each_pair's_order": {"agree": 1, "disagree": 0}}, "all methods": {"on_each_member's_sign": {"agree": 1, "disagree": 1}, "on_each_pair's_order": {"agree": 1, "disagree": 0}}, "r²SCAN+rVV10 against rev-vdW-DF2": {"on_each_member's_sign": {"agree": 2, "disagree": 0}, "on_each_pair's_order": {"agree": 1, "disagree": 0}, "mean_difference": 0.015, "mean_absolute_difference_as_percent_of_the_mean_size": 12.9, "mean_absolute_difference_in_changes_between_members_as_percent_of_their_mean_size": 17.5}, "optB88-vdW against rev-vdW-DF2": {"on_each_member's_sign": {"agree": 2, "disagree": 0}, "on_each_pair's_order": {"agree": 1, "disagree": 0}, "mean_difference": -0.005, "mean_absolute_difference_as_percent_of_the_mean_size": 1.2, "mean_absolute_difference_in_changes_between_members_as_percent_of_their_mean_size": 1.6}, "RPBE against rev-vdW-DF2": {"on_each_member's_sign": {"agree": 1, "disagree": 1}, "on_each_pair's_order": {"agree": 1, "disagree": 0}, "mean_difference": -0.365, "mean_absolute_difference_as_percent_of_the_mean_size": 85.9, "mean_absolute_difference_in_changes_between_members_as_percent_of_their_mean_size": 30.2}}}, {"quantity": "the barrier, as the rise from the reactants to the highest of them, the top and the products, in eV", "methods_and_checks": ["Plane-wave PAW DFT. rev-vdW-DF2 made the structures and vibrations, from starts that learned potentials proposed, and r²SCAN+rVV10, optB88-vdW and RPBE are single points on those structures. optB88-vdW is close kin to rev-vdW-DF2, so their agreement shows little, and RPBE has no dispersion, so it binds large fragments too weakly. A star marks what is adsorbed. Each fragment is alone in its cell on a clean face, where a film that grows is crowded and rough. Energies are electronic, with no zero-point energy unless they say so. Against 15 barriers of small molecules on Ru, Rh, Ir and NiAl, derived from measurements (three are those of functionals that match molecular beams, one of them RPBE), the mean absolute error was 0.41 eV (46% of the mean size) in rev-vdW-DF2, 0.50 (55%) in r²SCAN+rVV10, 0.35 (39%) in optB88-vdW and 0.16 (18%) in RPBE. On average rev-vdW-DF2 put the 7 from the gas 0.56 eV (77%) too low, the 5 splittings on the surface 0.29 eV (31%) too low and the 3 recombinations 0.28 eV (22%) too high. In rev-vdW-DF2, 29 differences between them of over 0.2 eV (0.87 on average) were 58% off, and 86% had the right sign. So rev-vdW-DF2 missed our pass mark (0.2 eV and 25%, with differences under 50% off and 85% right in sign). RPBE met it. Trends between faces are barely tested. No measured case had a halogen, a precursor or a large ligand, or was on Mo or a silicide. In all 26 whole reactions that were checked against tabulated enthalpies (of metal halides, carbonyls and RuO₄), all four methods put the way from the gaseous precursor to the film too far uphill, by a mean 1.6 to 1.9 eV a molecule (47% to 57% of the mean size). Their spread doesn't show this error, and how it's shared among the steps is unknown."], "members": [{"member": "HfN(100)", "rev-vdW-DF2": 0.55, "r²SCAN+rVV10": 0.52, "optB88-vdW": 0.49, "RPBE": 0.49}, {"member": "HfSi(210)", "rev-vdW-DF2": 0.74, "r²SCAN+rVV10": 0.81, "optB88-vdW": 0.74, "RPBE": 0.47}], "agreement": {"margin": 0.05, "all methods but RPBE": {"on_each_member's_sign": {"agree": 2, "disagree": 0}, "on_each_pair's_order": {"agree": 1, "disagree": 0}}, "all methods": {"on_each_member's_sign": {"agree": 2, "disagree": 0}, "on_each_pair's_order": {"agree": 0, "disagree": 0, "too_close_to_tell": 1}}, "r²SCAN+rVV10 against rev-vdW-DF2": {"on_each_member's_sign": {"agree": 2, "disagree": 0}, "on_each_pair's_order": {"agree": 1, "disagree": 0}, "mean_difference": 0.02, "mean_absolute_difference_as_percent_of_the_mean_size": 7.8, "mean_absolute_difference_in_changes_between_members_as_percent_of_their_mean_size": 52.6}, "optB88-vdW against rev-vdW-DF2": {"on_each_member's_sign": {"agree": 2, "disagree": 0}, "on_each_pair's_order": {"agree": 1, "disagree": 0}, "mean_difference": -0.03, "mean_absolute_difference_as_percent_of_the_mean_size": 4.7, "mean_absolute_difference_in_changes_between_members_as_percent_of_their_mean_size": 31.6}, "RPBE against rev-vdW-DF2": {"on_each_member's_sign": {"agree": 2, "disagree": 0}, "on_each_pair's_order": {"agree": 0, "disagree": 0, "too_close_to_tell": 1}, "mean_difference": -0.165, "mean_absolute_difference_as_percent_of_the_mean_size": 25.6, "mean_absolute_difference_in_changes_between_members_as_percent_of_their_mean_size": 110.5}}}]}